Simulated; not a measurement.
{"formula": "Y2TaIr4Ge3", "space_group": "P-4m2", "property": "relaxed structure and formation energy", "method": {"name": "r²SCAN", "program": "dft", "known_error": "On alloys and other crystals with few anions or none in our tests, it missed measured formation enthalpies by 0.05 eV per atom and volumes by 1.5% on average. Its competing phases and elements may have used any of our builds. Put on one zero, their energies agreed within 0.13 meV per atom in nine of ten, but about one magnetic run in fifty ended in another state."}, "notes": ["A learned potential took the relaxation's first steps, and DFT finished it. No distortion of lower symmetry was looked for, except any that an order of spins or orbitals brings, so the crystal may be unstable against one.", "The values with spin–orbit coupling rest on a further run, with no atom moved. All the others leave it out.", "The hull is built from a list of measured and predicted phases of these elements, in the same method. Most of those were relaxed by a learned potential and then loosely by DFT, which in a few left the potential's cell as it was.", "In our tests the cohesive energies of 22 transition metals missed by 0.4 eV per atom on average, and a compound carries its elements' errors in proportion.", "The states at the Fermi level are averaged over about 0.1 eV.", "A label such as Ir1 counts that element's sites, in the structure's order.", "Our list of phases has no other structure of this formula, so none was compared."], "structure": {"cell": {"a": 4.119, "c": 10.688}, "sites": [["Y", "2g", 0, 0.5, 0.2665], ["Ta", "1a", 0, 0, 0], ["Ir", "1c", 0.5, 0.5, 0.5], ["Ir", "1d", 0, 0, 0.5], ["Ir", "2g", 0, 0.5, 0.8582], ["Ge", "1b", 0.5, 0.5, 0], ["Ge", "2g", 0, 0.5, 0.6297]], "relaxed_in": "r²SCAN", "before_relaxation": {"source": "a calculated one from the Alexandria database", "space_group": "P-4m2", "cell": {"a": 4.145, "c": 10.787}, "sites": [["Y", "2g", 0, 0.5, 0.266], ["Ta", "1a", 0, 0, 0], ["Ir", "1c", 0.5, 0.5, 0.5], ["Ir", "1d", 0, 0, 0.5], ["Ir", "2g", 0, 0.5, 0.8579], ["Ge", "1b", 0.5, 0.5, 0], ["Ge", "2g", 0, 0.5, 0.63]]}}, "values": {"formation_energy_eV_per_atom": -0.842, "energy_above_hull_meV_per_atom": 59, "cohesive_energy_eV_per_atom": 6.47, "band_gap_eV": 0.0, "states_at_fermi_level_per_eV_per_atom": 0.55, "unenhanced_sommerfeld_coefficient_mJ_per_K2_per_mol_of_atoms": 1.29, "density_g_per_cm3": 12.32, "volume_Å3_per_atom": 18.14, "magnetic_order": "none", "formation_energy_with_spin_orbit_eV_per_atom": -0.834, "band_gap_with_spin_orbit_eV": 0.0, "states_at_fermi_level_with_spin_orbit_per_eV_per_atom": 0.54, "dimensions_of_bonding": 3, "is_polar": false, "nearest_neighbours_Å": {"Ir–Ge": 2.44, "Ta–Ir": 2.56, "Y–Ge": 3.12}, "neighbours": {"Y": "6 Ge (4 at 3.12 and 2 at 3.52 Å), 8 Ir (4 at 3.20 and 4 at 3.24 Å) and 2 Ta at 3.52 Å [1 more Ge at 3.88 Å]", "Ta": "4 Ir at 2.56 Å, 4 Ge at 2.91 Å and 4 Y at 3.52 Å [distorted cuboctahedron]", "Ir1 and Ir2": "4 Ge at 2.48 Å, 4 Ir at 2.91 Å and 4 Y at 3.24 Å", "Ir3": "3 Ge (1 at 2.44 and 2 at 2.56 Å), 2 Ta at 2.56 Å and 4 Y at 3.20 Å", "Ge1": "4 Ir at 2.56 Å, 4 Ta at 2.91 Å and 4 Y at 3.52 Å [distorted cuboctahedron]", "Ge2": "5 Ir (1 at 2.44 and 4 at 2.48 Å) and 4 Y at 3.12 Å"}, "lowest_mixture_of_other_formulas": [{"formula": "YIrGe", "space_group": "Pnma", "share_of_atoms": 0.429, "formation_energy_eV_per_atom": -1.017, "structure_is_from": "the Materials Project"}, {"formula": "Y4Ir7Ge6", "space_group": "Im-3m", "share_of_atoms": 0.243, "formation_energy_eV_per_atom": -0.942, "structure_is_by_analogy": true}, {"formula": "TaIrGe", "space_group": "F-43m", "share_of_atoms": 0.214, "formation_energy_eV_per_atom": -0.703, "structure_is_from": "Alexandria"}, {"formula": "TaIr3", "space_group": "Pm-3m", "share_of_atoms": 0.114, "formation_energy_eV_per_atom": -0.751, "structure_is_from": "the Materials Project"}], "energy_above_that_mixture_meV_per_atom": 59}, "notes_on_the_results": {"notes": ["The formation energy is relative to hcp Y (ferromagnetic in r²SCAN, unlike the real metal; the moments lower that metal by about 40 meV per Y atom), bcc Ta, fcc Ir and diamond Ge.", "No lower state came from starting with parallel spins."]}, "run_times": {"relaxation_and_ground_state": ["The learned potential PET-MAD, first guess at the structure, which DFT may not use (10 atoms): 13 s on 4 vCPUs (Intel Xeon).", "r²SCAN single point, 5 runs (10 atoms): from 11 s (196 k-points, light settings) to 24 s (486 k-points) on 4 vCPUs, summing to 1.7 min.", "r²SCAN relaxation (10 atoms, 200 k-points, 5 steps): 30 s on 4 vCPUs (Intel Xeon).", "r²SCAN single point with band energies (10 atoms, 256 k-points, bands at 126 k-points): 12 s on 16 vCPUs (AMD EPYC).", "r²SCAN single point with density of states (10 atoms, 147 k-points, 1,176-point k-mesh for the density of states): 47 s on 4 vCPUs (Intel Xeon).", "r²SCAN+SOC single point with density of states (10 atoms, 147 k-points, 1,176-point k-mesh for the density of states): 37 s on 16 vCPUs (AMD EPYC).", "Together these used 26 vCPU-minutes."]}}